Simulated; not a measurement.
{"formula": "AgZnGaS3", "space_group": "Cm", "property": "point defect", "of": {"defect": "interstitial H"}, "method": {"name": "r²SCAN supercell at one k-point, searched from several starting structures in PBEsol, corrected for its size, and set against HSE06's band edges", "program": "VASP 6.6.1, with our DFT code for the band edges and the permittivity, and pydefect 0.10.1 for the correction", "known_error": "Hydrogen's levels were 0.07 eV from measured ones on average in eight semiconductors; formation energies were 0.5 eV off for Schottky and Frenkel pairs, nearly all in halides, and a like calculation of neutral oxygen vacancies was 0.8 eV off."}, "notes": ["Charges from +1 to −1 were calculated, in a supercell of 48 atoms whose images lie 9.5 Å apart. There, at one mean-value k-point, away from Γ, VASP relaxed twelve defect structures with PBEsol, and then, with r²SCAN, the best at each charge that the defect held. A relaxation stops, often at its first step in the second functional, once it is predicted to gain under 4 meV more in the first or 8 meV in the second, and that gain is counted. One that runs out of steps may have up to 50 meV left. The size correction (after Kumagai and Oba) uses a static permittivity of 8.6 to 9.4 by axis.", "H₂ is taken as no richer than at 1000 K and 1 bar, and all else is at 0 K. Steam and hydrogen's other gaseous compounds are counted only as solids at 0 K, so in a crystal that hydrogen reduces easily the true formation energy is higher.", "Only its likeliest places were calculated, so a lower one may have been missed. Only the nearest neighbours are listed, so longer bonds may be left out.", "The remaining notes are on the crystal's structure and ground state.", "r²SCAN puts Cu's and Ag's filled d levels too high, so such a compound's gap is typically 0.6 to 1.1 eV too narrow, and can close."], "structure": {"cell": {"a": 12.933, "b": 3.798, "c": 5.666, "beta": 115.86}, "sites": [["Ag", "2a", 0, 0, 0], ["Zn", "2a", 0.3326, 0, 0.3155], ["Ga", "2a", 0.6638, 0, 0.6643], ["S", "2a", 0.1777, 0, 0.4378], ["S", "2a", 0.4986, 0, 0.6981], ["S", "2a", 0.8182, 0, 0.0662]], "relaxed_in": "r²SCAN", "starting_structure": "a calculated one, made by putting other elements into a structure from the Materials Project or the Crystallography Open Database and relaxing it with the learned potential PET-OMat"}, "values": {"host_band_gap_eV": 1.93, "stable_charges": [1, -1], "transition_levels": [{"charges": "+1/-1", "above_valence_band_eV": 1.57, "below_conduction_band_eV": 0.36}], "formation_energy_with_fermi_level_at_valence_band_top_eV": {"+1": 0.38, "-1": 3.51}, "formation_energy_with_fermi_level_in_mid_gap_eV": 1.35, "growth_for_these_energies": {"favours_the_defect": "most", "chemical_potentials_from_elements_at_0_K_eV": {"H": -0.71}, "in_equilibrium_with": ["H₂ gas at 1000 K and 1 bar"]}}, "ground_state": {"method": "r²SCAN", "program": "our DFT code", "energy_above_hull_meV_per_atom": 22, "magnetic_order": "none"}, "notes_on_the_results": {"notes": ["Aligned by the mean electrostatic potential, HSE06's valence-band top lies 0.47 eV below r²SCAN's, and its conduction-band bottom 0.21 eV above r²SCAN's, whose gap is 1.25 eV with the supercell's settings. Unless it is said below, a deep level stays put while those edges move, so its depth changes by that edge's shift.", "The level (+1/−1) takes more than one electron at once (negative U), and there the charge 0 lies 0.33 eV higher by a hydrogen-like estimate.", "At a charge of +1, it has 1 S at 1.38 Å, and one Ag atom has moved 0.7 Å away from it. At a charge of −1, it has 2 Ga at 1.74 Å."]}, "run_times": {"this_property": ["Our DFT code, r²SCAN single point (6 atoms, 64 k-points): 4 s on 4 vCPUs (AMD EPYC 9R45).", "Our DFT code, HSE06 single point with band energies (6 atoms, 135 k-points, bands at 1 k-point): 69 s on 16 vCPUs (Intel Xeon).", "Our DFT code, r²SCAN single point with band energies (6 atoms, 135 k-points, bands at 4 k-points): 13 s on 4 vCPUs (Intel Xeon).", "Our DFT code, r²SCAN DFPT Γ-point phonons, permittivity and Born charges with their ground state (6 atoms, 200 k-points, 1,372-point k-mesh for the density and further k-points of its own for the field's response): 49 s on 16 vCPUs (AMD EPYC).", "pydefect, finite-size charge corrections, 16 runs: 1 to 3 s each on 4 vCPUs, summing to 33 s.", "Its runs, timed or not, include those on the perfect crystal, and any on an element, but not those behind its hull of competing phases."]}}